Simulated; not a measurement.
{"formula": "SrMn3(PO4)3", "space_group": "Imma", "property": "phonon spectrum", "method": {"name": "harmonic phonons by finite displacements in r²SCAN+U", "program": "The DFT code for the forces and phonopy 4.13 for the interpolation, with our own scripts for the force constants and sums", "known_error": "In our tests of r²SCAN on magnetic insulators, mostly with a U, the highest optical frequency at Γ, without any longitudinal shift, was typically 1% from the measured one and at worst 35% (17 crystals), and the entropy, which lacks the spins' part, up to 22% too low (4)."}, "notes": ["The force constants are from frozen waves at 5 distinct wavevectors, on a superlattice that is at least 13 Å across.", "The LO–TO splitting is from Born charges and ε∞ found by perturbation theory with PBEsol+U, on the crystal as relaxed in PBEsol+U, with a U of 3.9 eV on Mn, so the longitudinal modes and the highest frequency are less sure than the rest.", "The optical frequencies at Γ are without the shift of the longitudinal modes.", "The sums over the modes are given whether or not the crystal survives to each temperature, and leave out anharmonicity, thermal expansion and the spins' part.", "An instability between the calculated wavevectors could be missed, as could a weak one to a uniform strain.", "The Debye temperature is that of a Debye spectrum with the same mean frequency, and can lie far from the usual one, which rests on the sound waves.", "The dispersion's lines are in the reciprocal axes of the conventional cell, and run from Γ up to the wave that doubles the primitive cell. A point with * is interpolated, which is least sure for the lowest branches, and can make a real mode imaginary. At ζ = 0 the longitudinal modes have their shift for that direction. Only the lowest and the highest modes are listed, and … stands for the rest.", "Wavevectors q are in the reciprocal axes of the conventional cell. After ≡ comes the shortest equivalent one.", "The remaining notes are on the crystal's structure and ground state.", "In our tests on oxides of divalent Mn or Ni, the gap in r²SCAN with a U was mostly too narrow, by up to 1.8 eV.", "r²SCAN+U can choose the wrong magnetic order, or give one to a crystal that really has none."], "structure": {"cell": {"a": 10.303, "b": 13.914, "c": 6.633}, "sites": [["Sr", "4e", 0, 0.25, 0.3948], ["Mn", "4a", 0, 0, 0], ["Mn", "8g", 0.25, 0.6323, 0.25], ["P", "4e", 0, 0.25, 0.9087], ["P", "8g", 0.25, 0.0734, 0.25], ["O", "8h", 0, 0.1604, 0.0411], ["O", "8i", 0.1173, 0.25, 0.7614], ["O", "16j", 0.1387, -0.0006, 0.1983], ["O", "16j", 0.2053, 0.1338, 0.4279]], "relaxed_in": "r²SCAN+U (U = 1.7 eV on Mn)", "starting_structure": "a measured one from the Crystallography Open Database"}, "values": {"has_imaginary_modes": false, "highest_frequency_cm-1": 1164, "optical_frequencies_at_gamma_cm-1": [83, 85, 94, 96, 97, 99, 115, 115, 118, 122, 128, 130, 134, 135, 137, 147, 155, 164, 170, 174, 184, 186, 189, 189, 190, 197, 198, 202, 202, 206, 206, 206, 221, 223, 231, 238, 240, 251, 252, 253, 254, 258, 260, 265, 270, 277, 278, 281, 283, 295, 310, 310, 321, 326, 338, 377, 411, 415, 416, 418, 430, 431, 446, 450, 455, 467, 470, 472, 475, 512, 532, 532, 540, 548, 549, 560, 573, 574, 580, 581, 587, 606, 608, 616, 621, 637, 638, 818, 841, 851, 910, 925, 925, 927, 931, 956, 960, 967, 991, 1021, 1034, 1043, 1053, 1063, 1078, 1090, 1093, 1102, 1103, 1110, 1117], "highest_longitudinal_frequency_at_gamma_cm-1": 1163, "frequencies_at_zone_boundary_cm-1": {"q = (1/2, 1/2, 0)": [62, 62, 68, 68, 90, 90, 96, 96, 110, 110, 119, 119, 124, 124, 138, 138, 140, 140, 154, 154, 160, 160, 178, 178, 183, 183, 187, 187, 194, 194, 200, 200, 206, 206, 212, 212, 222, 222, 238, 238, 246, 246, 256, 256, 265, 265, 270, 270, 281, 281, 287, 287, 297, 297, 306, 306, 371, 371, 396, 396, 400, 400, 424, 424, 447, 447, 451, 451, 465, 465, 476, 476, 520, 520, 539, 539, 554, 554, 561, 561, 574, 574, 586, 586, 607, 607, 628, 628, 635, 635, 834, 834, 904, 904, 922, 922, 932, 932, 961, 961, 988, 988, 1030, 1030, 1051, 1051, 1073, 1073, 1097, 1097, 1102, 1102, 1119, 1119], "q = (0, 0, 1) ≡ (0, 1, 0)": [64, 68, 77, 80, 81, 89, 95, 99, 103, 103, 106, 112, 113, 130, 133, 138, 144, 148, 158, 161, 171, 172, 173, 177, 186, 186, 186, 189, 191, 191, 196, 202, 204, 205, 212, 213, 217, 224, 229, 238, 239, 246, 250, 252, 253, 257, 260, 278, 282, 285, 290, 291, 296, 312, 324, 332, 337, 354, 373, 412, 414, 418, 419, 430, 435, 448, 453, 455, 460, 464, 468, 489, 511, 527, 533, 545, 554, 556, 556, 566, 578, 579, 582, 595, 604, 608, 611, 626, 641, 652, 818, 841, 851, 906, 930, 930, 932, 934, 958, 960, 967, 995, 1029, 1036, 1054, 1057, 1064, 1084, 1090, 1095, 1100, 1103, 1127, 1129], "q = (1/2, 0, 1/2)": [74, 84, 87, 95, 96, 96, 114, 118, 121, 123, 125, 127, 128, 138, 138, 144, 150, 153, 166, 170, 171, 171, 173, 178, 180, 180, 182, 185, 187, 190, 193, 193, 202, 202, 205, 211, 213, 229, 234, 240, 240, 241, 246, 257, 263, 265, 267, 268, 268, 282, 290, 292, 292, 297, 322, 332, 335, 340, 406, 410, 416, 418, 418, 420, 440, 443, 445, 447, 451, 462, 464, 475, 533, 536, 542, 545, 546, 553, 554, 557, 574, 575, 584, 584, 612, 612, 620, 625, 639, 647, 847, 847, 872, 884, 926, 928, 930, 931, 958, 959, 982, 986, 1023, 1032, 1034, 1046, 1069, 1074, 1086, 1095, 1106, 1118, 1146, 1147], "q = (0, 1/2, 1/2)": [78, 81, 90, 90, 99, 101, 109, 113, 119, 121, 122, 129, 133, 134, 141, 147, 147, 153, 162, 164, 164, 169, 172, 175, 175, 178, 178, 183, 189, 190, 203, 205, 207, 207, 208, 210, 225, 226, 235, 236, 237, 241, 252, 258, 259, 261, 263, 267, 271, 285, 287, 287, 287, 297, 310, 314, 382, 383, 384, 388, 400, 400, 424, 428, 437, 439, 444, 454, 454, 464, 465, 476, 531, 538, 543, 544, 548, 550, 558, 559, 567, 569, 579, 589, 617, 620, 627, 631, 632, 639, 830, 830, 897, 897, 916, 920, 934, 934, 957, 960, 966, 999, 1022, 1029, 1038, 1044, 1068, 1078, 1091, 1098, 1103, 1118, 1129, 1162]}, "dispersion_cm-1": {"(ζ, 0, 0)": {"ζ = 0": [0, 0, 0, 83, 85, 94, 97, 97, 99, 115, 115, 119, 121, 128, 130, 134, 135, "…", 1093, 1102, 1103, 1117, 1117], "ζ = 1/2*": [53, 56, 79, 81, 84, 86, 97, 97, 101, 112, 114, 116, 123, 126, 135, "…", 1094, 1101, 1112, 1113, 1123], "ζ = 1": [64, 68, 77, 80, 81, 89, 95, 99, 103, 103, 106, 112, 113, 130, 133, "…", 1095, 1100, 1103, 1127, 1129]}, "(0, ζ, 0)": {"ζ = 0": [0, 0, 0, 83, 85, 94, 96, 97, 99, 115, 118, 121, 122, 128, 130, 134, 135, "…", 1102, 1103, 1110, 1117, 1128], "ζ = 1/2*": [39, 42, 74, 81, 84, 87, 95, 98, 99, 112, 113, 116, 117, 123, 124, "…", 1095, 1098, 1107, 1123, 1128], "ζ = 1": [64, 68, 77, 80, 81, 89, 95, 99, 103, 103, 106, 112, 113, 130, 133, "…", 1095, 1100, 1103, 1127, 1129]}, "(0, 0, ζ)": {"ζ = 0": [0, 0, 0, 83, 85, 94, 96, 97, 99, 115, 115, 118, 121, 130, 130, 134, 135, "…", 1093, 1102, 1103, 1110, 1163], "ζ = 1/2*": [69, 77, 89, 92, 105, 108, 109, 111, 115, 117, 123, 127, 129, 134, 141, "…", 1096, 1103, 1122, 1129, 1162], "ζ = 1": [64, 68, 77, 80, 81, 89, 95, 99, 103, 103, 106, 112, 113, 130, 133, "…", 1095, 1100, 1103, 1127, 1129]}}, "density_of_states": {"bin_width_cm-1": 100, "percent_of_modes": [5, 22, 19, 5, 11, 11, 5, 0, 3, 8, 7, 3]}, "mean_frequency_cm-1": 456, "mean_frequency_by_element_cm-1": {"Sr": 117, "Mn": 221, "P": 631, "O": 499}, "debye_temperature_of_the_mean_frequency_K": 874, "widest_gap_cm-1": 166, "branch_groups": [{"branches": 72, "range_cm-1": [0, 489], "kinetic_energy_percent": {"O": 58, "Mn": 24}}, {"branches": 18, "range_cm-1": [511, 652], "kinetic_energy_percent": {"O": 75, "P": 22}}, {"branches": 8, "range_cm-1": [818, 938], "kinetic_energy_percent": {"O": 76, "P": 24}}, {"branches": 4, "range_cm-1": [956, 1010], "kinetic_energy_percent": {"O": 80, "P": 20}}, {"branches": 12, "range_cm-1": [1021, 1164], "kinetic_energy_percent": {"O": 60, "P": 40}}], "zero_point_energy_meV_per_atom": 84.7, "vibrational_free_energy_meV_per_atom": {"50 K": 85, "100 K": 83, "200 K": 75, "298 K": 60, "600 K": -17, "1000 K": -173}, "vibrational_entropy_J_per_K_mol_atoms": {"50 K": 1.0, "100 K": 4.3, "200 K": 11.4, "298 K": 17.5, "600 K": 31.2, "1000 K": 42.9}, "isochoric_heat_capacity_J_per_K_mol_atoms": {"50 K": 2.5, "100 K": 7.3, "200 K": 13.4, "298 K": 17.0, "600 K": 21.9, "1000 K": 23.7}, "isochoric_specific_heat_at_298_K_J_per_g_K": 0.6, "mean_on_site_force_constant_N_per_m": {"Sr": 84, "Mn": 203, "P": 972, "O": 324}, "rms_displacement_along_one_axis_at_298_K_Å": {"Sr": 0.092, "Mn": 0.079, "P": 0.068, "O": 0.09}, "rms_displacement_along_one_axis_at_0_K_Å": {"Sr": 0.043, "Mn": 0.042, "P": 0.04, "O": 0.058}, "rms_displacement_by_axis_at_298_K_Å": {"Sr": {"a": 0.094, "b": 0.1, "c": 0.08}, "Mn": {"a": 0.08, "b": 0.074, "c": 0.082}, "P": {"a": 0.07, "b": 0.068, "c": 0.067}, "O": {"a": 0.092, "b": 0.089, "c": 0.088}}}, "ground_state": {"method": "r²SCAN+U", "program": "dft", "energy_above_hull_meV_per_atom": 0, "magnetic_order": "antiferromagnetic"}, "notes_on_the_results": {"notes": ["The zone's boundary is listed only where a wave doubles the cell. The softest mode there has 30% of its kinetic energy on O, 28% on Mn, 27% on Sr and 15% on P. Sr moves furthest.", "The forces are those of its calculated antiferromagnetic order at 0 K."]}, "run_times": {"this_property": ["r²SCAN+U single point, 88 runs (spin-polarised): from 2.5 min (76 atoms, 64 k-points) to 19 min (152 atoms, 32 k-points) on 16 vCPUs (AMD EPYC), summing to 12 h.", "r²SCAN+U single point, 58 runs (152 atoms, 32 k-points, spin-polarised): 5.0 to 11 min each on 32 vCPUs (AMD EPYC), summing to 7.2 h.", "PBEsol+U single point, 4 runs (76 atoms, spin-polarised): from 28 s (12 k-points) to 78 s (64 k-points) on 16 vCPUs (AMD EPYC), summing to 3.0 min.", "PBEsol+U search for the lowest filling of the orbitals (76 atoms, 4 k-points, spin-polarised, light settings): 62 s on 4 vCPUs (AMD EPYC).", "PBEsol+U relaxation (76 atoms, 24 k-points, spin-polarised, 6 steps): 71 s on 16 vCPUs (AMD EPYC).", "PBEsol+U single point with band energies, 2 runs (76 atoms, 54 k-points, spin-polarised): 69 s (bands at 16 k-points) and 2.5 min (bands at 58 k-points) on 16 vCPUs (AMD EPYC).", "PBEsol+U DFPT permittivity and Born charges with their ground state (76 atoms, 54 k-points, spin-polarised): 2.7 h on 32 vCPUs (Intel Xeon).", "phonopy, phonon spectrum and thermal properties from given force constants (38 atoms): 44 s on 4 vCPUs (Intel Xeon).", "phonopy, phonon density of states from given force constants (38 atoms): 15 s on 4 vCPUs (Intel Xeon).", "phonopy, phonon dispersion from given force constants (38 atoms): 3 s on 4 vCPUs (Intel Xeon).", "Together these used 515 vCPU-hours."]}}